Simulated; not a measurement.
{"subject": "A step of wet etching: the Mo–O bond of MoO₂(OH)–OMoO₂OH, attacked in water by F⁻, with no further water molecules", "context": "The cluster is a free molecule that stands for one site of MoO₃, as on the metal in an oxidising bath, with no lattice to hold it. A metal starts with at most four neighbours here, fewer than it has in many solids, and so may react far more easily than its film. Its levels include its uptake of water, which is taken to be fast, so they aren't like for like with a nonmetal's. It can take up only the case's own few waters, which it shares with any second metal, so it may still have too few. The etchant is met in ammonium fluoride and buffered HF. Clusters and etchants are crossed systematically, so this needn't be a workable etch, and one step's rate isn't a film's etch rate.", "cluster_smiles": "[O]=[Mo](=[O])([OH])[O:2][Mo:1](=[O])(=[O])[OH]", "etchant_smiles": "[F-:3]", "numbered_atoms": "1 is the centre, 2 leaves it, and 3 or an atom like it attacks. Protons on N, O, S and halogens are free to move, so the names are of the starting forms.", "total_charge": -1, "method": {"search": "A learned potential (OrbMol-v2), with a correction for the solvent that we fitted to DFT, searched at random for the complexes, intermediates and saddles, with protons passing directly or by way of the other molecules. It kept only paths on which the named etchant breaks the named bond, though a water may bind the centre too, and which leave the cluster's other bonds whole. So an attack by another of the molecules, on another bond or on a capping group may be faster. It also left out structures with a further bridge to a metal, which can be much lower. Most of that search ran on a quicker network that we taught to copy the potential, which then refined the lowest. A second search tried more of the waters on each metal, and other ways of sharing them and their protons, at the minima and saddles of the likelier paths, and a third did so again at those that then seemed to decide the barrier. DFT converged those that seemed clearly lower, and ωB97M-V chose among them. B3LYP-D4 binds each of a metal's ligands about 10 kJ/mol more weakly than ωB97M-V. That, and its liking for H₃O⁺, were then allowed for in choosing those forms, the paths and the side wells. All structures are closed shells, so no path by way of radicals, or of the solid's own electrons and holes, was searched.", "structures_and_vibrations": "B3LYP-D4 in PySCF, in a C-PCM continuum of water with SMD's radii (but at least 2 Å for metals), then converged the lowest candidates, followed each saddle downhill to both its ends by relaxations in short steps, and gave the vibrations, by differences of its forces. Its basis is def2-SVP on H to F, and def2-TZVP on heavier atoms without the main groups' f functions, with diffuse functions on N, chalcogens and halogens. Every structure, vibration and energy here is from DFT or beyond. ", "energies": "Final energies are single points by PySCF, in the def2-TZVPD basis with density fitting, in SMD's continuum of water at 25 °C, with SMD18's radii for Br and I and at least 2 Å for each metal. Elements past Kr have def2's scalar-relativistic core potentials, and there is no other relativity, no spin–orbit coupling and no counterpoise correction. The second continuum is C-PCM, with 1.2 times the van der Waals radii (1.32 Å for H, and at least 2.4 Å for metals) and no surface tensions. The values in a vacuum are on the same structures. There most ions with two or more negative charges don't bind their last electrons, which only the basis holds in. CCSD(T) is a composite estimate of its basis limit in a vacuum, with ωB97M-V's solvation energy added: Hartree–Fock in quadruple zeta, MP2's correlation extrapolated from triple and quadruple zeta (both by PySCF), and Psi4's DLPNO-CCSD(T) less its local MP2 in triple zeta, with its normal cut-offs, but for a tight one on pairs and looser ones on triples. The bases are jun-cc-pV(n+d)Z for H, B to F and Al to Cl, cc-pwCVnZ for the d block, and aug-cc-pwCVnZ less its highest diffuse shell for the heavier p block, with core potentials from Cu on. The d block's outer cores and the heavier p block's d shells are correlated, and other cores are frozen. On 14 small reactions of ours, the local approximation was 0.014 eV (0.6% of their mean size) from canonical CCSD(T) on average, and at most 0.04 eV (3%), and bound every complex a little too weakly.", "charges_and_bond_orders": "Charges, Wiberg's bond orders (both in intrinsic atomic orbitals) and frontier levels are ωB97M-V's in SMD. Atoms are numbered by their lines in that point's own structure, and angles are in degrees.", "free_energies": "A free energy adds to each method's energy the zero-point and thermal terms of a rigid rotor and harmonic oscillator, with Grimme's free-rotor entropy for soft modes, at 1 mol/L. Each state is the lowest arrangement that was found for it, with no symmetry number or entropy of conformers, so values are for one bond. Changes of conformer and of hydrogen bonds, the moves of protons away from an intermediate's centre or within the reactants' and products' complexes, and a metal's uptake of water are all taken to be fast.", "barriers_and_rates": "The barrier is the largest rise in free energy along the path, from the separate reactants, their complex, or any intermediate that is reached before that rise's top. B3LYP-D4, with estimated thermal terms, judges which minima off the path are so reached. But where such a minimum seemed deep enough to raise the barrier, and its way in lay within about 30 kJ/mol of that top, ωB97M-V at 25 °C settles it for all methods. Every method's barrier is along the path that is lowest by ωB97M-V, which needn't be its own lowest. Rates are Eyring's, with no tunnelling or recrossing. The continuum is that of pure water at 25 °C at every temperature, which is a rough stand-in for a hot or concentrated bath, and its own entropy is counted in the energy. Bringing molecules together costs a gas's entropy here, so a barrier from the separate reactants probably grows too fast with temperature, by roughly 15 kJ/mol in 100 K, and these rates give no reliable activation energy."}, "known_errors": "These calculations missed their check against measurements, in every method. On 31 measured rates of molecules in water, ωB97M-V's barriers are 13 kJ/mol (17%) off on average, which is over a hundredfold in rate. It orders 49 of 53 clearly different pairs of molecules' rates rightly, but its differences are about as far off as the measured ones are large. Against 19 etch rates of Si, Ge and their compounds, each taken as one site's barrier, it's 27 kJ/mol (30%) off, and orders only 16 of 21 clear pairs rightly, so it doesn't predict selectivities. Its 22 activation energies are 30 kJ/mol (51%) too low on average. No molecule tested an oxidation, fluoride's attack on Si, or any bond of Si or Ge but Si–O, and nothing tested HfO₂, ZrO₂, a low-k film or any III–V compound but AlN. For metals, ωB97M-V's barriers are 15 kJ/mol (29%) too low on average for eight exchanges on dissolved Al and Ga. Against nine etch rates of metals' oxides they are 44 (54%) too low, and order only 8 of 14 clear pairs rightly. The continuum alone hydrates a small ion too weakly, so with few waters the separate reactants lie too high, by tens of kJ/mol where there are none, and the levels above them are too low. The barrier can still be much higher, with so little water to carry a proton or hydrate the group that leaves. In our own tests, three new searches in place of the one, with an earlier and less thorough way of following them up, moved 102 barriers by 4 kJ/mol (6%) on average, 13 of them by over 10, and by at most 26. Converging and vibrating the structures again in a triple-zeta basis on every atom moved 21 smaller cases' barriers by 1.2 kJ/mol (1.4%) on average, and by at most 4. The forces leave out the grid's response. Adding it, on a finer grid, moved 34 structures' free energies by 0.3 kJ/mol on average (0.4% of a typical barrier), and by at most 3.", "separate_reactants": {"about": "The zero of every level is the cluster alone at 1 mol/L, and the etchant together with its waters at 1 mol/L, each in the continuum. Its metal has taken up no more water there, so the other levels include any that it then binds.", "cluster": {"centre": "Mo6", "centre's_charge": 1.97, "centre's_neighbours": [{"atoms": "Mo6–O5", "group": "O(Mo), which leaves", "length_ang": 1.88, "bond_order": 0.76, "charge": -0.8, "hydrogen_bonds_accepted": 0}, {"atoms": "Mo6–O7", "group": "O", "length_ang": 1.697, "bond_order": 1.72, "charge": -0.62, "hydrogen_bonds_accepted": 0, "angle_from_the_leaving_atom": 110}, {"atoms": "Mo6–O8", "group": "O", "length_ang": 1.695, "bond_order": 1.73, "charge": -0.61, "hydrogen_bonds_accepted": 0, "angle_from_the_leaving_atom": 108}, {"atoms": "Mo6–O9", "group": "OH", "length_ang": 1.867, "bond_order": 0.87, "charge": -0.77, "hydrogen_bonds_accepted": 0, "angle_from_the_leaving_atom": 111}], "highest_filled_eV": -11.493, "lowest_empty_eV": -0.696, "imaginary_modes_counted_as_real_per_cm": ["28i"]}, "etchant_with_its_waters": {"molecules": "F⁻", "highest_filled_eV": -10.196}}, "mechanism": "binding first: the metal takes a new group, beside its waters or in place of one, and the bond breaks afterwards", "lowest_path_found": [{"point": "the reactants' complex", "molecules": "Mo₂HO₇⁻ + HF", "free_energy_at_25_C_kJ_per_mol": {"ωB97M-V": -86.4, "PBE0-D3(BJ)": -96.8, "r²SCAN-D4": -104.6, "LC-ωPBE-D3(BJ)": -80.6, "ωB97M-V in C-PCM": -99.1}, "energy_without_thermal_terms_by_ωB97M-V_kJ_per_mol": -118.2, "centre": "Mo6", "centre's_charge": 1.9, "centre's_neighbours": [{"atoms": "Mo6–O5", "group": "O(Mo), which leaves", "length_ang": 1.922, "bond_order": 0.66, "charge": -0.82, "hydrogen_bonds_accepted": 0}, {"atoms": "Mo6–O7", "group": "O", "length_ang": 1.722, "bond_order": 1.58, "charge": -0.73, "hydrogen_bonds_accepted": 0, "angle_from_the_leaving_atom": 111}, {"atoms": "Mo6–O8", "group": "O", "length_ang": 1.723, "bond_order": 1.57, "charge": -0.74, "hydrogen_bonds_accepted": 0, "angle_from_the_leaving_atom": 109}, {"atoms": "Mo6–O9", "group": "O", "length_ang": 1.762, "bond_order": 1.31, "charge": -0.77, "hydrogen_bonds_accepted": 1, "angle_from_the_leaving_atom": 108}]}, {"point": "saddle 1", "what": "Between the two ends of its descents, Mo6–F10 forms and H11 moves from F10 to O4.", "unstable_mode_per_cm": "492i", "that_mode_mostly_changes": ["F10–H11", "O4–H11"], "free_energy_at_25_C_kJ_per_mol": {"ωB97M-V": -72.9, "PBE0-D3(BJ)": -77.6, "r²SCAN-D4": -95.5, "LC-ωPBE-D3(BJ)": -66.4, "ωB97M-V in C-PCM": -96.7}, "energy_without_thermal_terms_by_ωB97M-V_kJ_per_mol": -99.4, "centre": "Mo6", "centre's_charge": 1.93, "centre's_neighbours": [{"atoms": "Mo6–O5", "group": "O(Mo), which leaves", "length_ang": 1.901, "bond_order": 0.73, "charge": -0.82, "hydrogen_bonds_accepted": 0}, {"atoms": "Mo6–O7", "group": "O", "length_ang": 1.7, "bond_order": 1.7, "charge": -0.63, "hydrogen_bonds_accepted": 0, "angle_from_the_leaving_atom": 112}, {"atoms": "Mo6–O8", "group": "O", "length_ang": 1.697, "bond_order": 1.76, "charge": -0.59, "hydrogen_bonds_accepted": 0, "angle_from_the_leaving_atom": 101}, {"atoms": "Mo6–O9", "group": "OH", "length_ang": 1.896, "bond_order": 0.81, "charge": -0.8, "hydrogen_bonds_accepted": 0, "angle_from_the_leaving_atom": 123}, {"atoms": "Mo6–F10", "group": "F", "length_ang": 2.415, "bond_order": 0.14, "charge": -0.62, "hydrogen_bonds_accepted": 1, "angle_from_the_leaving_atom": 80}], "other_changing_bonds": [{"atoms": "O4–H11", "length_ang": 1.177, "bond_order": 0.45}, {"atoms": "F10–H11", "length_ang": 1.184, "bond_order": 0.36}]}, {"point": "intermediate 1", "what": "an intermediate with the bond whole, and a new group other than water on the metal", "molecules": "Mo₂H₂O₇F⁻", "free_energy_at_25_C_kJ_per_mol": {"ωB97M-V": -101.7, "PBE0-D3(BJ)": -101.2, "r²SCAN-D4": -116.6, "LC-ωPBE-D3(BJ)": -94.5, "ωB97M-V in C-PCM": -120.3}, "energy_without_thermal_terms_by_ωB97M-V_kJ_per_mol": -141.8, "centre": "Mo6", "centre's_charge": 1.96, "centre's_neighbours": [{"atoms": "Mo6–O5", "group": "O(Mo), which leaves", "length_ang": 1.862, "bond_order": 0.85, "charge": -0.82, "hydrogen_bonds_accepted": 0}, {"atoms": "Mo6–O7", "group": "O", "length_ang": 1.701, "bond_order": 1.74, "charge": -0.6, "hydrogen_bonds_accepted": 0, "angle_from_the_leaving_atom": 100}, {"atoms": "Mo6–O8", "group": "O", "length_ang": 1.694, "bond_order": 1.74, "charge": -0.61, "hydrogen_bonds_accepted": 0, "angle_from_the_leaving_atom": 110}, {"atoms": "Mo6–O9", "group": "OH₂", "length_ang": 2.379, "bond_order": 0.18, "charge": -0.76, "hydrogen_bonds_accepted": 0, "angle_from_the_leaving_atom": 82}, {"atoms": "Mo6–F10", "group": "F", "length_ang": 1.904, "bond_order": 0.59, "charge": -0.55, "hydrogen_bonds_accepted": 0, "angle_from_the_leaving_atom": 128}]}, {"point": "saddle 2", "what": "Between the two ends of its descents, Mo6–O5 breaks.", "unstable_mode_per_cm": "24i", "that_mode_mostly_changes": ["O5–Mo6"], "free_energy_at_25_C_kJ_per_mol": {"ωB97M-V": -79.0, "PBE0-D3(BJ)": -82.3, "r²SCAN-D4": -97.1, "LC-ωPBE-D3(BJ)": -73.2, "ωB97M-V in C-PCM": -96.2}, "energy_without_thermal_terms_by_ωB97M-V_kJ_per_mol": -111.3, "centre": "Mo6", "centre's_charge": 1.98, "centre's_neighbours": [{"atoms": "Mo6–O5", "group": "O(Mo), which leaves", "length_ang": 3.142, "bond_order": 0.04, "charge": -0.76, "hydrogen_bonds_accepted": 0}, {"atoms": "Mo6–O7", "group": "O", "length_ang": 1.696, "bond_order": 1.71, "charge": -0.63, "hydrogen_bonds_accepted": 0, "angle_from_the_leaving_atom": 73}, {"atoms": "Mo6–O8", "group": "O", "length_ang": 1.698, "bond_order": 1.72, "charge": -0.62, "hydrogen_bonds_accepted": 0, "angle_from_the_leaving_atom": 177}, {"atoms": "Mo6–O9", "group": "OH", "length_ang": 1.831, "bond_order": 1.0, "charge": -0.75, "hydrogen_bonds_accepted": 0, "angle_from_the_leaving_atom": 76}, {"atoms": "Mo6–F10", "group": "F", "length_ang": 1.881, "bond_order": 0.63, "charge": -0.53, "hydrogen_bonds_accepted": 0, "angle_from_the_leaving_atom": 70}]}, {"point": "the products' complex", "molecules": "MoH₂O₄ + MoO₃F⁻", "free_energy_at_25_C_kJ_per_mol": {"ωB97M-V": -91.3, "PBE0-D3(BJ)": -98.1, "r²SCAN-D4": -109.7, "LC-ωPBE-D3(BJ)": -85.8, "ωB97M-V in C-PCM": -106.5}, "energy_without_thermal_terms_by_ωB97M-V_kJ_per_mol": -125.4, "centre": "Mo6", "centre's_charge": 1.95, "centre's_neighbours": [{"atoms": "Mo6–O5", "group": "O(Mo), which leaves", "length_ang": 3.862, "bond_order": 0, "charge": -0.67, "hydrogen_bonds_accepted": 0}, {"atoms": "Mo6–O7", "group": "O", "length_ang": 1.737, "bond_order": 1.46, "charge": -0.74, "hydrogen_bonds_accepted": 1}, {"atoms": "Mo6–O8", "group": "O", "length_ang": 1.718, "bond_order": 1.59, "charge": -0.72, "hydrogen_bonds_accepted": 0}, {"atoms": "Mo6–O9", "group": "O", "length_ang": 1.738, "bond_order": 1.45, "charge": -0.74, "hydrogen_bonds_accepted": 1}, {"atoms": "Mo6–F10", "group": "F", "length_ang": 1.895, "bond_order": 0.59, "charge": -0.56, "hydrogen_bonds_accepted": 0}]}], "barrier": {"at_25_C_kJ_per_mol": {"ωB97M-V": 22.6, "PBE0-D3(BJ)": 19.2, "r²SCAN-D4": 19.5, "LC-ωPBE-D3(BJ)": 21.3, "ωB97M-V in C-PCM": 24.1}, "range_over_the_methods_kJ_per_mol": 4.9, "that_range_as_percent_of_ωB97M-V's_barrier": 22, "by_ωB97M-V_it_runs": "from intermediate 1 to saddle 2", "its_parts_by_ωB97M-V_kJ_per_mol": {"energy_in_a_vacuum": 11.6, "the_continuum": 19.0, "zero_point_energy": -8.9, "thermal_enthalpy": -1.5, "minus_T_times_entropy": 2.6}, "the_same_rise_by_the_structures'_B3LYP-D4_kJ_per_mol": 24.8}, "rates": [{"celsius": 25, "barrier_by_ωB97M-V_kJ_per_mol": 22.6, "log10_of_the_rate_per_second_with_1_mol_per_L_of_etchant": {"ωB97M-V": 8.8, "PBE0-D3(BJ)": 9.4, "r²SCAN-D4": 9.4, "LC-ωPBE-D3(BJ)": 9.1, "ωB97M-V in C-PCM": 8.6}}, {"celsius": 80, "barrier_by_ωB97M-V_kJ_per_mol": 23.2, "log10_of_the_rate_per_second_with_1_mol_per_L_of_etchant": {"ωB97M-V": 9.4, "PBE0-D3(BJ)": 10.0, "r²SCAN-D4": 9.9, "LC-ωPBE-D3(BJ)": 9.6, "ωB97M-V in C-PCM": 9.2}}], "net_reaction": {"about": "That bond's reaction with the neutral reagent, between separate molecules in the continuum with no explicit water, each at 1 mol/L but for water, which is pure. Against eight measured equilibria, ωB97M-V's net reactions are 28 kJ/mol (109%) too favourable for the four in which HF replaces a borate's OH, and 6 (47%) off on average for the rest. Against the NBS tables (Wagman et al., J. Phys. Chem. Ref. Data 11, Suppl. 2, 1982), ωB97M-V in SMD hydrates a lone HF 14 kJ/mol (43%) too weakly, and a water 4 kJ/mol (16%) too strongly, which by itself makes the side with HF too high.", "smiles": "F + [O]=[Mo](=[O])([OH])[O][Mo](=[O])(=[O])[OH] >> [O]=[Mo](=[O])([OH])[F] + [O]=[Mo](=[O])([OH])[OH]", "free_energy_at_25_C_kJ_per_mol": {"ωB97M-V": -15.1, "PBE0-D3(BJ)": -8.4, "r²SCAN-D4": -15.9, "LC-ωPBE-D3(BJ)": -12.6, "CCSD(T)": 0.5, "ωB97M-V in C-PCM": -13.3}, "energy_without_thermal_terms_by_ωB97M-V_kJ_per_mol": -7.0}, "starts_in_the_search": 12768, "doubts": ["Some of these results are doubtful; see the notes after them."], "series": ["MO₂(OH)–OMO₂OH, in which what changes is the element M", "MoO₂(OH)–OMoO₂OH with each etchant"], "structures_ang": {"the separate cluster": ["O 0.013 0.832 -2.370", "Mo 0.244 -0.690 -1.662", "O 1.974 -1.318 -1.981", "O -0.847 -1.778 -2.377", "O -0.124 -0.597 0.179", "Mo -0.273 0.577 1.640", "O 0.750 1.913 1.423", "O 0.221 -0.248 3.037", "O -2.016 1.222 1.820", "H 2.702 -0.685 -2.125", "H -2.645 0.774 2.417"], "the reactants' complex": ["O 1.353 -3.010 0.983", "Mo 0.533 -1.766 0.160", "O 0.490 -2.148 -1.500", "O -1.198 -1.652 0.844", "O 1.417 -0.144 0.388", "Mo 0.994 1.690 -0.002", "O 2.180 2.385 -1.039", "O 0.943 2.585 1.469", "O -0.580 1.739 -0.792", "F -2.553 0.379 -0.366", "H -1.820 -1.032 0.388", "H -1.758 0.973 -0.536"], "saddle 1": ["O -0.978 -2.732 -1.903", "Mo -0.836 -1.042 -1.653", "O -0.873 -0.261 -3.181", "O -2.170 -0.434 -0.593", "O 0.704 -0.594 -0.676", "Mo 1.344 0.629 0.630", "O 1.108 2.244 0.156", "O 3.019 0.379 0.524", "O 1.145 0.353 2.496", "F -1.023 0.736 1.096", "H -1.685 0.182 0.286", "H 0.245 0.541 2.820"], "intermediate 1": ["O -1.850 1.967 1.792", "Mo -0.553 1.888 0.649", "O 0.945 1.564 1.483", "O -0.441 3.394 -0.197", "O -0.820 0.446 -0.594", "Mo -0.565 -1.390 -0.769", "O -1.870 -1.786 -1.786", "O -0.919 -2.165 0.695", "O 1.541 -0.860 0.200", "F 0.767 -2.300 -1.781", "H 2.250 -0.711 -0.447", "H 1.514 -0.046 0.755"], "saddle 2": ["O 3.179 -1.648 0.002", "Mo 1.615 -0.977 0.295", "O 1.751 0.728 0.727", "O 0.804 -1.967 1.706", "O 0.644 -1.057 -1.133", "Mo -1.681 1.011 -0.702", "O -1.883 -0.194 0.475", "O -2.987 2.086 -0.547", "O -0.168 1.985 -0.364", "F -1.773 0.296 -2.439", "H -0.141 -1.803 1.872", "H 0.640 1.542 0.109"], "the products' complex": ["O -0.970 -0.751 -1.797", "Mo 0.770 -0.088 -1.838", "O 1.353 -0.107 -3.440", "O 0.793 1.658 -1.188", "O 1.761 -1.065 -0.850", "Mo -0.619 -0.073 2.024", "O 0.051 1.380 1.346", "O -1.722 0.359 3.269", "O -1.483 -0.950 0.798", "F 0.772 -1.141 2.742", "H 0.578 1.693 -0.208", "H -1.284 -0.914 -0.857"]}, "notes_on_the_results": {"doubts": ["For saddle 2: the surface is so flat that the vibrations don't confirm it as a saddle."]}, "run_times": ["search by a learned potential (OrbMol-v2) plus a model of solvation, 4 runs (11 to 12 atoms): 103 to 867 s each on 16 vCPUs (AMD EPYC).", "convergence of saddles, with the descents to their ends, by B3LYP-D4 in C-PCM water, in PySCF, 2 runs (12 atoms): 549 to 578 s each on 8 vCPUs (AMD EPYC, Intel Xeon).", "relaxation of the lowest candidates by B3LYP-D4 in C-PCM water, in PySCF, 4 runs (11 to 12 atoms): 281 to 548 s each on 8 vCPUs (AMD EPYC, Intel Xeon).", "vibrations by B3LYP-D4 in C-PCM water, in PySCF, 6 runs (11 to 12 atoms): 165 to 260 s each on 16 vCPUs (AMD EPYC, Intel Xeon).", "def2-TZVPD single points in PySCF, in four functionals in SMD water, and in ωB97M-V also in C-PCM and a vacuum, 10 runs (1 to 12 atoms): 8 to 938 s each on 4 vCPUs (AMD EPYC, Intel Xeon).", "relaxation of the lowest candidates by B3LYP-D4 in C-PCM water, in PySCF, 4 runs (1 to 7 atoms): 10 to 100 s each on 4 vCPUs (AMD EPYC).", "search by a learned potential (OrbMol-v2) plus a model of solvation, 3 runs (2 to 7 atoms): 11 to 157 s each on 4 vCPUs (AMD EPYC).", "vibrations by B3LYP-D4 in C-PCM water, in PySCF, 3 runs (2 to 7 atoms): 7 to 69 s each on 4 vCPUs (AMD EPYC, Intel Xeon)."]}